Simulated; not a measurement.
{"formula": "LaPd2SnSb", "space_group": "P4/nmm", "property": "Mössbauer parameters", "of": {"nucleus": "121Sb"}, "method": {"name": "r²SCAN", "program": "dft", "known_error": "In our tests its isomer shifts missed 16 measured ones by 0.5 mm/s on average, and its quadrupole couplings missed 83 measured ones of various elements, three of them Sb's, by 10% in the median."}, "notes": ["The parameters are for atoms at rest. Velocities are for the γ ray of 37.13 keV. The coupling is eQVzz, for the ground level's tabulated quadrupole moment Q of −543 mb (Stone, IAEA, INDC(NDS)-0833, 2021).", "The isomer shift is against InSb, from the density at the nucleus by a straight line that is fitted to the measured shifts of 16 sites. In our tests that line put InSb itself at +0.47 mm/s, and not at zero. How well it ranks similar crystals hasn't been tested.", "Spin–orbit coupling is left out, which can move the gradients at and beside Sn and Sb. In our tests it moved some heavy elements' by next to nothing, and Bi's in Bi₂Se₃ by over half."], "values": {"sites": {"Sb": {"isomer_shift_mm_per_s": 1.81, "quadrupole_coupling_mm_per_s": -2.0, "Vzz_1e21_V_per_m2": 4.57, "asymmetry": 0, "Vzz_axis": "along c (towards a neighbouring Pd)"}}}, "structure": {"origin_choice": 2, "cell": {"a": 4.555, "c": 10.927}, "sites": [["La", "2c", 0.25, 0.25, 0.2386], ["Pd", "2a", 0.75, 0.25, 0], ["Pd", "2c", 0.25, 0.25, 0.6311], ["Sn", "2b", 0.75, 0.25, 0.5], ["Sb", "2c", 0.25, 0.25, 0.8695]], "relaxed_in": "r²SCAN", "starting_structure": "a calculated one from the Open Quantum Materials Database"}, "ground_state": {"method": "r²SCAN", "program": "dft", "energy_above_hull_meV_per_atom": 5, "magnetic_order": "none"}, "notes_on_the_results": {"notes": ["By Löwdin's projections, Sb's valence shell holds 1.52 s and 3.61 p electrons, of which the p orbital along the axis of Vzz holds 1.16 electrons, and the two across it 1.22 each on average. These counts move charge from anions to cations, so they compare only between sites with like neighbours, and to about 0.03 electron. In our tests an imbalance of under 0.2 electron followed the gradient poorly. In a few test crystals an s electron was worth about −19 mm/s of shift, and a p electron +1."]}, "run_times": {"this_property": ["r²SCAN single point with electric field gradients (10 atoms, 1,690 k-points): 21 s on 16 vCPUs (AMD EPYC).", "r²SCAN single point with electric field gradients (10 atoms, 784 k-points): 30 s on 4 vCPUs (AMD EPYC).", "r²SCAN single point (10 atoms, 384 k-points): 25 s on 4 vCPUs (AMD EPYC).", "Together these used 9.3 vCPU-minutes."]}}